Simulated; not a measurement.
{"series": "The ions of ZrMeX, in the gas", "what_changes": "the ligand X", "about": "These values are gathered from the members' own records, and the series may have further members that aren't given here. A pair of members is compared in the methods that have both. The methods disagree on it if two put it in opposite orders, each by more than any stated margin, and it's otherwise too close to tell if one is within that margin. Signs are counted likewise. A percentage is null where the mean size is within the margin. Agreement between methods doesn't show that they're right.", "quantities": [{"quantity": "the vertical ionisation energy, in eV", "methods_and_checks": ["Single points in PySCF, in a triple-zeta basis with diffuse functions (quadruple zeta for CCSD(T)), on ωB97X-D3(BJ) structures, with a shared spin–orbit shift and, unless the value is vertical, zero-point energy. A member may never have been made. The check that follows covers only the members that are marked as within it. On 24 measured vertical ionisation energies of transition metals' compounds (d⁰ and d¹⁰ halides and oxides, metallocenes and two carbonyls), ωB97M-V is off by a mean of 0.22 eV (2.3%), which passes the limit of 5% that was set beforehand, as do its trends."], "members": [{"member": "ZrCpMe (X = Cp)", "ωB97M-V": 5.8, "PBE0-D3(BJ)": 5.92, "r²SCAN-D4": 6.02, "B2GP-PLYP-D3(BJ)": 5.93, "CCSD(T)": 6.03}, {"member": "Zr(MeCp)Me (X = MeCp, methylcyclopentadienyl)", "ωB97M-V": 5.7, "PBE0-D3(BJ)": 5.82, "r²SCAN-D4": 5.92, "B2GP-PLYP-D3(BJ)": 5.83, "CCSD(T)": 5.93}, {"member": "ZrMe2 (X = Me)", "note": "The singlet of ZrMe2 lies too close to its triplet to be sure of its spin.", "ωB97M-V": 6.28, "PBE0-D3(BJ)": 6.37, "r²SCAN-D4": 6.39, "B2GP-PLYP-D3(BJ)": 6.3, "CCSD(T)": 6.34}, {"member": "ZrMeF (X = F)", "note": "The singlet of ZrMeF lies too close to its triplet to be sure of its spin.", "ωB97M-V": 6.75, "PBE0-D3(BJ)": 6.87, "r²SCAN-D4": 6.87, "B2GP-PLYP-D3(BJ)": 6.81, "CCSD(T)": 6.91}, {"member": "ZrMeCl (X = Cl)", "note": "The lowest state of ZrMeCl⁺ at the neutral's structure differs from the neutral's by more than one electron's orbital, so a spectrum's first strong band may be another's. The singlet of ZrMeCl lies too close to its triplet to be sure of its spin.", "ωB97M-V": 6.83, "PBE0-D3(BJ)": 6.92, "r²SCAN-D4": 6.93, "B2GP-PLYP-D3(BJ)": 6.88, "CCSD(T)": 6.92}, {"member": "ZrMe(OMe) (X = OMe, methoxo)", "note": "The methods disagree on the spin of ZrMe(OMe): the singlet is lower in ωB97M-V, by up to 0.04 eV. The relaxed ZrMe(OMe) is taken as the triplet in every method.", "ωB97M-V": 6.14, "PBE0-D3(BJ)": 6.23, "r²SCAN-D4": 6.22, "B2GP-PLYP-D3(BJ)": 6.16, "CCSD(T)": 6.2}], "agreement": {"margin": 0.05, "all methods": {"on_each_member's_sign": {"agree": 6, "disagree": 0}, "on_each_pair's_order": {"agree": 14, "disagree": 0, "too_close_to_tell": 1}}, "PBE0-D3(BJ) against ωB97M-V": {"on_each_member's_sign": {"agree": 6, "disagree": 0}, "on_each_pair's_order": {"agree": 14, "disagree": 0, "too_close_to_tell": 1}, "mean_difference": 0.105, "mean_absolute_difference_as_percent_of_the_mean_size": 1.7, "mean_absolute_difference_in_changes_between_members_as_percent_of_their_mean_size": 3.1}, "r²SCAN-D4 against ωB97M-V": {"on_each_member's_sign": {"agree": 6, "disagree": 0}, "on_each_pair's_order": {"agree": 15, "disagree": 0}, "mean_difference": 0.142, "mean_absolute_difference_as_percent_of_the_mean_size": 2.3, "mean_absolute_difference_in_changes_between_members_as_percent_of_their_mean_size": 12.4}, "B2GP-PLYP-D3(BJ) against ωB97M-V": {"on_each_member's_sign": {"agree": 6, "disagree": 0}, "on_each_pair's_order": {"agree": 15, "disagree": 0}, "mean_difference": 0.0683, "mean_absolute_difference_as_percent_of_the_mean_size": 1.1, "mean_absolute_difference_in_changes_between_members_as_percent_of_their_mean_size": 10.3}, "CCSD(T) against ωB97M-V": {"on_each_member's_sign": {"agree": 6, "disagree": 0}, "on_each_pair's_order": {"agree": 14, "disagree": 0, "too_close_to_tell": 1}, "mean_difference": 0.138, "mean_absolute_difference_as_percent_of_the_mean_size": 2.2, "mean_absolute_difference_in_changes_between_members_as_percent_of_their_mean_size": 16.6}}}, {"quantity": "the adiabatic ionisation energy, in eV", "methods_and_checks": ["Single points in PySCF, in a triple-zeta basis with diffuse functions (quadruple zeta for CCSD(T)), on ωB97X-D3(BJ) structures, with a shared spin–orbit shift and, unless the value is vertical, zero-point energy. A member may never have been made. Each ion has the lowest form that any start reached. Other isomers weren't searched for, and may lie lower. The check that follows covers only the members that are marked as within it. On 23 measured adiabatic ionisation energies of transition metals' compounds (small oxides, carbonyls, Cp compounds and three monofluorides), ωB97M-V is off by a mean of 0.22 eV (2.9%), which passes the limit of 5% that was set beforehand, as do its trends."], "members": [{"member": "ZrCpMe (X = Cp)", "ωB97M-V": 5.72, "PBE0-D3(BJ)": 5.74, "r²SCAN-D4": 5.77, "B2GP-PLYP-D3(BJ)": 5.76, "CCSD(T)": 5.83}, {"member": "Zr(MeCp)Me (X = MeCp, methylcyclopentadienyl)", "ωB97M-V": 5.6, "PBE0-D3(BJ)": 5.62, "r²SCAN-D4": 5.65, "B2GP-PLYP-D3(BJ)": 5.64, "CCSD(T)": 5.71}, {"member": "ZrMe2 (X = Me)", "note": "The singlet of ZrMe2 lies too close to its triplet to be sure of its spin.", "ωB97M-V": 6.12, "PBE0-D3(BJ)": 6.19, "r²SCAN-D4": 6.22, "B2GP-PLYP-D3(BJ)": 6.12, "CCSD(T)": 6.17}, {"member": "ZrMeF (X = F)", "note": "The singlet of ZrMeF lies too close to its triplet to be sure of its spin.", "ωB97M-V": 6.58, "PBE0-D3(BJ)": 6.66, "r²SCAN-D4": 6.65, "B2GP-PLYP-D3(BJ)": 6.61, "CCSD(T)": 6.64}, {"member": "ZrMeCl (X = Cl)", "note": "The singlet of ZrMeCl lies too close to its triplet to be sure of its spin.", "ωB97M-V": 6.62, "PBE0-D3(BJ)": 6.66, "r²SCAN-D4": 6.65, "B2GP-PLYP-D3(BJ)": 6.62, "CCSD(T)": 6.66}, {"member": "ZrMe(OMe) (X = OMe, methoxo)", "note": "The methods disagree on the spin of ZrMe(OMe): the singlet is lower in ωB97M-V, by up to 0.04 eV. The relaxed ZrMe(OMe) is taken as the triplet in every method.", "ωB97M-V": 5.83, "PBE0-D3(BJ)": 5.87, "r²SCAN-D4": 5.85, "B2GP-PLYP-D3(BJ)": 5.78, "CCSD(T)": 5.84}], "agreement": {"margin": 0.05, "all methods": {"on_each_member's_sign": {"agree": 6, "disagree": 0}, "on_each_pair's_order": {"agree": 13, "disagree": 0, "too_close_to_tell": 2}}, "PBE0-D3(BJ) against ωB97M-V": {"on_each_member's_sign": {"agree": 6, "disagree": 0}, "on_each_pair's_order": {"agree": 14, "disagree": 0, "too_close_to_tell": 1}, "mean_difference": 0.045, "mean_absolute_difference_as_percent_of_the_mean_size": 0.7, "mean_absolute_difference_in_changes_between_members_as_percent_of_their_mean_size": 5.6}, "r²SCAN-D4 against ωB97M-V": {"on_each_member's_sign": {"agree": 6, "disagree": 0}, "on_each_pair's_order": {"agree": 14, "disagree": 0, "too_close_to_tell": 1}, "mean_difference": 0.0533, "mean_absolute_difference_as_percent_of_the_mean_size": 0.9, "mean_absolute_difference_in_changes_between_members_as_percent_of_their_mean_size": 6.5}, "B2GP-PLYP-D3(BJ) against ωB97M-V": {"on_each_member's_sign": {"agree": 6, "disagree": 0}, "on_each_pair's_order": {"agree": 13, "disagree": 0, "too_close_to_tell": 2}, "mean_difference": 0.01, "mean_absolute_difference_as_percent_of_the_mean_size": 0.4, "mean_absolute_difference_in_changes_between_members_as_percent_of_their_mean_size": 7.5}, "CCSD(T) against ωB97M-V": {"on_each_member's_sign": {"agree": 6, "disagree": 0}, "on_each_pair's_order": {"agree": 13, "disagree": 0, "too_close_to_tell": 2}, "mean_difference": 0.0633, "mean_absolute_difference_as_percent_of_the_mean_size": 1.0, "mean_absolute_difference_in_changes_between_members_as_percent_of_their_mean_size": 9.0}}}, {"quantity": "the adiabatic electron affinity, in eV", "methods_and_checks": ["Single points in PySCF, in a triple-zeta basis with diffuse functions (quadruple zeta for CCSD(T)), on ωB97X-D3(BJ) structures, with a shared spin–orbit shift and, unless the value is vertical, zero-point energy. A member may never have been made. Each ion has the lowest form that any start reached. Other isomers weren't searched for, and may lie lower. The check that follows covers only the members that are marked as within it. On 36 measured adiabatic electron affinities of transition metals' compounds (mostly oxides and carbonyls, with only two halides), ωB97M-V is off by a mean of 0.20 eV (9.8%), which passes the limit of 12% that was set beforehand, as do its trends."], "members": [{"member": "ZrCpMe (X = Cp)", "note": "The methods disagree on the spin of ZrCpMe⁻: the doublet is lower in ωB97M-V, by up to 0.14 eV. The relaxed ZrCpMe⁻ is taken as the quartet in every method.", "ωB97M-V": 0.38, "PBE0-D3(BJ)": 0.54, "r²SCAN-D4": 0.59, "B2GP-PLYP-D3(BJ)": 0.41, "CCSD(T)": 0.5}, {"member": "Zr(MeCp)Me (X = MeCp, methylcyclopentadienyl)", "note": "The methods disagree on the spin of Zr(MeCp)Me⁻: the doublet is lower in ωB97M-V, by up to 0.17 eV. The relaxed Zr(MeCp)Me⁻ is taken as the quartet in every method.", "ωB97M-V": 0.34, "PBE0-D3(BJ)": 0.49, "r²SCAN-D4": 0.54, "B2GP-PLYP-D3(BJ)": 0.36, "CCSD(T)": 0.46}, {"member": "ZrMe2 (X = Me)", "note": "The singlet of ZrMe2 lies too close to its triplet to be sure of its spin. In the reference determinant of B2GP-PLYP-D3(BJ), ZrMe2⁻ is a mixture of spins (⟨S²⟩ is 1.11, against 0.75 for a pure doublet), which makes B2GP-PLYP-D3(BJ) less sure.", "ωB97M-V": 0.72, "PBE0-D3(BJ)": 0.56, "r²SCAN-D4": 0.56, "B2GP-PLYP-D3(BJ)": 0.62, "CCSD(T)": 0.89}, {"member": "ZrMeF (X = F)", "note": "The singlet of ZrMeF lies too close to its triplet to be sure of its spin. In the reference determinant of B2GP-PLYP-D3(BJ), ZrMeF⁻ is a mixture of spins (⟨S²⟩ is 1.04, against 0.75 for a pure doublet), which makes B2GP-PLYP-D3(BJ) less sure.", "ωB97M-V": 0.89, "PBE0-D3(BJ)": 0.73, "r²SCAN-D4": 0.73, "B2GP-PLYP-D3(BJ)": 0.8, "CCSD(T)": 1.03}, {"member": "ZrMeCl (X = Cl)", "note": "The singlet of ZrMeCl lies too close to its triplet to be sure of its spin. In the reference determinant of B2GP-PLYP-D3(BJ), ZrMeCl⁻ is a mixture of spins (⟨S²⟩ is 1.03, against 0.75 for a pure doublet), which makes B2GP-PLYP-D3(BJ) less sure.", "ωB97M-V": 1.1, "PBE0-D3(BJ)": 0.89, "r²SCAN-D4": 0.91, "B2GP-PLYP-D3(BJ)": 1.0, "CCSD(T)": 1.22}, {"member": "ZrMe(OMe) (X = OMe, methoxo)", "note": "The methods disagree on the spin of ZrMe(OMe): the singlet is lower in ωB97M-V, by up to 0.04 eV. The relaxed ZrMe(OMe) is taken as the triplet in every method. In the reference determinant of B2GP-PLYP-D3(BJ), ZrMe(OMe)⁻ is a mixture of spins (⟨S²⟩ is 0.96, against 0.75 for a pure doublet), which makes B2GP-PLYP-D3(BJ) less sure.", "ωB97M-V": 0.69, "PBE0-D3(BJ)": 0.53, "r²SCAN-D4": 0.52, "B2GP-PLYP-D3(BJ)": 0.61, "CCSD(T)": 0.82}], "agreement": {"margin": 0.05, "all methods": {"on_each_member's_sign": {"agree": 6, "disagree": 0}, "on_each_pair's_order": {"agree": 9, "disagree": 1, "too_close_to_tell": 5}}, "PBE0-D3(BJ) against ωB97M-V": {"on_each_member's_sign": {"agree": 6, "disagree": 0}, "on_each_pair's_order": {"agree": 10, "disagree": 0, "too_close_to_tell": 5}, "mean_difference": -0.0633, "mean_absolute_difference_as_percent_of_the_mean_size": 24.3, "mean_absolute_difference_in_changes_between_members_as_percent_of_their_mean_size": 51.9}, "r²SCAN-D4 against ωB97M-V": {"on_each_member's_sign": {"agree": 6, "disagree": 0}, "on_each_pair's_order": {"agree": 9, "disagree": 1, "too_close_to_tell": 5}, "mean_difference": -0.045, "mean_absolute_difference_as_percent_of_the_mean_size": 26.5, "mean_absolute_difference_in_changes_between_members_as_percent_of_their_mean_size": 58.0}, "B2GP-PLYP-D3(BJ) against ωB97M-V": {"on_each_member's_sign": {"agree": 6, "disagree": 0}, "on_each_pair's_order": {"agree": 13, "disagree": 0, "too_close_to_tell": 2}, "mean_difference": -0.0533, "mean_absolute_difference_as_percent_of_the_mean_size": 10.2, "mean_absolute_difference_in_changes_between_members_as_percent_of_their_mean_size": 19.0}, "CCSD(T) against ωB97M-V": {"on_each_member's_sign": {"agree": 6, "disagree": 0}, "on_each_pair's_order": {"agree": 13, "disagree": 0, "too_close_to_tell": 2}, "mean_difference": 0.133, "mean_absolute_difference_as_percent_of_the_mean_size": 19.4, "mean_absolute_difference_in_changes_between_members_as_percent_of_their_mean_size": 6.0}}}, {"quantity": "the peak of the total cross section for ionisation by electrons, in Å²", "methods_and_checks": ["The binary-encounter-Bethe (BEB) model, on PySCF's Hartree–Fock orbitals with its threshold moved to DFT's ionisation energy, or on G₀W₀'s levels from ωB97X-D3(BJ). Both have core potentials beyond Ne. On 1 measured peak cross section of a transition metal's compound, BEB on Hartree–Fock's levels is off by 0.30 Å² (2.0%), but that is too few to judge."], "members": [{"member": "ZrCpMe (X = Cp)", "BEB on Hartree–Fock's levels": 19.7, "BEB on G₀W₀'s levels": 22.3}, {"member": "Zr(MeCp)Me (X = MeCp, methylcyclopentadienyl)", "BEB on Hartree–Fock's levels": 22.3, "BEB on G₀W₀'s levels": 25.3}, {"member": "ZrMe2 (X = Me)", "note": "The singlet of ZrMe2 lies too close to its triplet to be sure of its spin.", "BEB on Hartree–Fock's levels": 12.6, "BEB on G₀W₀'s levels": 13.8}, {"member": "ZrMeF (X = F)", "note": "The singlet of ZrMeF lies too close to its triplet to be sure of its spin.", "BEB on Hartree–Fock's levels": 9.07, "BEB on G₀W₀'s levels": 10.4}, {"member": "ZrMeCl (X = Cl)", "note": "The singlet of ZrMeCl lies too close to its triplet to be sure of its spin.", "BEB on Hartree–Fock's levels": 12.0, "BEB on G₀W₀'s levels": 13.2}, {"member": "ZrMe(OMe) (X = OMe, methoxo)", "note": "The methods disagree on the spin of ZrMe(OMe): the singlet is lower in ωB97M-V, by up to 0.04 eV. The relaxed ZrMe(OMe) is taken as the triplet in every method.", "BEB on Hartree–Fock's levels": 13.3, "BEB on G₀W₀'s levels": 14.9}], "agreement": {"BEB on G₀W₀'s levels against BEB on Hartree–Fock's levels": {"on_each_member's_sign": {"agree": 6, "disagree": 0}, "on_each_pair's_order": {"agree": 15, "disagree": 0}, "mean_difference": 1.82, "mean_absolute_difference_as_percent_of_the_mean_size": 12.3, "mean_absolute_difference_in_changes_between_members_as_percent_of_their_mean_size": 15.0}}}, {"quantity": "the mean static electronic polarisability, in Å³", "methods_and_checks": ["ωB97M-V without its VV10 term, in PySCF, with all electrons in x2c-TZVPPall and diffuse functions. The polarisability is the electronic part alone, from the dipole in small static fields. The check that follows covers only the members that are marked as within it. On 16 measured polarisabilities (of hydrides, halides, three metallocenes and OsO4), ωB97M-V is off by a mean of 0.31 Å³ (3.6%), which passes the limit of 6% that was set beforehand, as do its trends."], "members": [{"member": "ZrCpMe (X = Cp)", "ωB97M-V": 19.9}, {"member": "Zr(MeCp)Me (X = MeCp, methylcyclopentadienyl)", "ωB97M-V": 21.4}, {"member": "ZrMe2 (X = Me)", "note": "The singlet of ZrMe2 lies too close to its triplet to be sure of its spin.", "ωB97M-V": 16.7}, {"member": "ZrMeF (X = F)", "note": "The singlet of ZrMeF lies too close to its triplet to be sure of its spin.", "ωB97M-V": 14.0}, {"member": "ZrMeCl (X = Cl)", "note": "The singlet of ZrMeCl lies too close to its triplet to be sure of its spin.", "ωB97M-V": 15.2}, {"member": "ZrMe(OMe) (X = OMe, methoxo)", "note": "The methods disagree on the spin of ZrMe(OMe): the singlet is lower in ωB97M-V, by up to 0.04 eV. The relaxed ZrMe(OMe) is taken as the triplet in every method.", "ωB97M-V": 17.6}]}]}